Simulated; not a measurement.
{"formula": "CsCN5", "space_group": "P2_1/c", "property": "refractive index and optical absorption", "method": {"name": "r²SCAN by independent particles, moved to HSE06's gap, without excitons, local fields, phonons or spin–orbit coupling", "program": "dft", "known_error": "In our tests on 54 crystals with direct gaps over 1.2 eV, it missed the refractive index measured below the gap by 3% on average, while Abbe numbers were about a quarter too high, and absorption near the edge was often only half the measured."}, "notes": ["Local fields, which are strong in a molecule or a molecular ion, would lower the index most along its bonds, and can halve the birefringence.", "The onsets share the error of HSE06's gap. In our tests on 150 semiconductors to which it gave 1 to 4 eV, HSE06 missed the measured gap by 0.3 eV on average, and was up to about 1 eV too narrow in ionic ones.", "Coordinates of k are in the reciprocal axes of the conventional cell.", "The remaining notes are on the crystal's structure and ground state.", "The gap in r²SCAN is typically 20 to 30% too narrow, by our tests."], "caution": "Some of these results are doubtful; see the notes after them.", "structure": {"cell": {"a": 4.438, "b": 8.737, "c": 11.881, "beta": 93.81}, "sites": [["Cs", "4e", 0.0886, 0.0276, 0.1909], ["C", "4e", 0.2729, 0.6432, 0.0158], ["N", "4e", 0.0575, 0.5455, 0.9661], ["N", "4e", 0.3803, 0.6496, 0.1242], ["N", "4e", 0.3971, 0.1823, 0.9769], ["N", "4e", 0.4075, 0.7466, 0.952], ["N", "4e", 0.413, 0.2405, 0.8739]], "relaxed_in": "r²SCAN", "starting_structure": "a measured one from the Crystallography Open Database"}, "values": {"refractive_index_at_long_wavelengths": 1.79, "electronic_permittivity": 3.19, "refractive_index_at_589_nm": 1.86, "refractive_index_at_589_nm_by_polarisation": {"at 18° from c": 1.72, "along b": 1.92, "at 22° from a": 1.93}, "birefringence_at_long_wavelengths": 0.142, "birefringence_at_589_nm": 0.207, "abbe_number": 13, "onset_of_direct_absorption_at_1_per_μm_eV": 3.61, "onset_above_band_gap_eV": 0.05, "onset_of_direct_absorption_at_10_per_μm_eV": 3.9, "direct_absorption_at_589_nm_per_μm": 0, "efficiency_of_an_ideal_solar_cell_0.5_μm_thick_by_direct_absorption_percent": 0.5}, "ground_state": {"method": "r²SCAN", "program": "dft", "energy_above_hull_meV_per_atom": 244, "magnetic_order": "none"}, "notes_on_the_results": {"notes": ["Every transition is moved up by 1.17 eV, which makes the least direct gap 3.59 eV, as in HSE06. The band gap in HSE06 is 3.56 eV, and without phonons nothing is absorbed between the two.", "The transition across r²SCAN's least direct gap, at the zone-boundary point k = (0.5, 0, 0), is forbidden or nearly so: its Kane energy 2|p|²/m is under 0.01 eV. The first transition at that point whose mean Kane energy is 1 eV or more lies 0.38 eV higher.", "Some polarisation reaches 1 per μm at 3.59 eV, but from 3.72 to 3.88 eV none does, and only at 5.04 eV do they all. The first polarisation lies nearly perpendicular to the bc plane and the last at 25° from c, 61° apart. In between, the strongest absorption falls back to 0.00 per μm, at 3.82 eV.", "Up to 11 eV, the mean ε₂, smoothed, has 6 peaks, of which the lowest in energy and the most prominent are 9.4 at 4.0 eV, 1.1 at 5.6 eV, 1.9 at 6.6 eV and 2.5 at 8.1 eV.", "A weaker band lies below the main absorption, and the onset at 1 per μm may be either's."]}, "run_times": {"this_property": ["HSE06 single point with band energies (28 atoms, 24 k-points, bands at 8 k-points): 44 s on 16 vCPUs (AMD EPYC).", "r²SCAN single point with independent-particle optics (28 atoms, 40 k-points, 94 empty bands): 39 min on 4 vCPUs (Intel Xeon).", "r²SCAN single point with independent-particle optics (28 atoms, 40 k-points, 1 k-point for the optics, 42 empty bands): 13 s on 16 vCPUs (AMD EPYC).", "Together these used 2.9 vCPU-hours."]}}